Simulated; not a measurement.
{"title": "Diffusion of Ga through NbAl₃, by Al vacancies", "series": ["Ga in intermetallic compounds, on a host atom's site", "Guests in NbAl₃, on the Al site"], "method": "Plane-wave PAW DFT in our DFT code, in a neutral periodic cell of the ideal crystal, of fixed size, at 0 K, with no zero-point energy or spin–orbit coupling. The learned potential PET-OMat-S 1.0 proposed starting structures, and gives none of the values. r²SCAN relaxed them with quicker settings: a 2×2×2 k-mesh, a smearing of 0.2 eV, coarser grids, larger cores for a host's late metals, and plane waves that fade out around 390 eV. r²SCAN's energies are single points at those structures, on a 6×6×5 mesh (interpolated from a coarser one) with that cutoff at 390 eV and a search for lower electronic and magnetic states, and are extrapolated from a smearing of 0.1 eV to none. PBEsol, RPBE and optB86b-vdW gave single points on the coarse mesh, with spin only where r²SCAN has moments and with those structures stretched to each one's own lattice, and take r²SCAN's correction for the mesh.", "search": "The potential found 19 forms and tried 56 paths between them. r²SCAN then made 15 relaxations, screened the saddles that could matter by single points, and made 12 climbing-image elastic bands, from bent starts. No saddle's vibrations were calculated. The search allows one vacancy, within 5.2 Å of the guest, and at most one host atom on a wrong site, so it leaves out clusters of vacancies. This is diffusion through the perfect lattice, while in a real film grain boundaries are often much faster.", "definitions": "The migration barrier is the highest saddle of the lowest path found on which the guest can travel without end, over the defect's lowest form. The pair has to travel as a whole, so the vacancy must also get round the guest, or leave it and come back. A binding energy is positive where the two attract. The activation energies are the highest saddle over the lone guest on its site, with and without the cost of making the vacancy, and hold at low temperature while few guests are paired. But where a vacancy costs less than the binding energy, most guests on these sites are paired in equilibrium, so the one with equilibrium vacancies counts from the pair, and equals the migration barrier. Clusters aren't allowed for. A guest that prefers another sort of site has to pay that difference too. A removed host atom goes to a reservoir at either of two limits. Each is where the host meets that pure element (body-centred cubic Nb; face-centred cubic Al) or, if that comes first, where the other element's vacancies cost nothing. Each method has its own limits, which are named as in r²SCAN. These are outer bounds, which ignore antisites, the host's other compounds and any that the guest would form. A relaxation volume is by how much the defect would swell the crystal at a fixed shape (which the bulk modulus also assumes), and directions are on the conventional cell's three axes.", "known_errors": "Against measurements, the main method's activation energies with equilibrium vacancies, taken at a pure element's chemical potential or midway between the two and not at these records' narrower limits, were 51% off on average (2.25 eV, and at worst 101% too high, for Mo in MoSi₂) for 10 cases in TiC, ZrC, NbC, NiAl, MoSi₂, TiSi₂, CoSi₂ and TiN, and 9 were too high. That misses our mark for the values. The other functionals erred alike. The cell's size and the search's limits explain a part. The rest, which wasn't tested, is probably that real samples are off stoichiometry, and diffuse by clusters of defects or along boundaries. So diffusion in a real film may be many decades faster. The barrier wasn't checked apart from the other terms. In tests, a final mesh 1.6 times as dense moved 9 barriers by 0.01 eV on average (0.4% of their size, and 0.03 eV at most), and 21 vacancies' formation energies by 0.03 eV on average (1.4% of their size, and 0.13 eV at most). Cells of twice the size moved 14 barriers by 0.09 eV on average (3.0% of their size, and 0.39 eV at most), and 12 vacancies' formation energies by 0.07 eV on average (2.3% of their size, and 0.29 eV at most). VASP in our DFT code's place moved 7 barriers by 0.01 eV on average (0.3% of their size, and 0.02 eV at most), and 4 vacancies' formation energies by 0.01 eV on average (0.3% of their size, and 0.02 eV at most). The search can miss a lower path or form. Of 53 routes that a test searched again, twice as hard and with other potentials, 4 ended with a saddle or a resting form over 0.1 eV lower, and 2 with one that much higher, by up to 23% of the barrier. Binding energies are less sure in proportion. The denser mesh moved 7 of them by 0.03 eV on average (9% of their size, and 0.06 eV at most), and the larger cells moved 10 by 0.04 eV (10%, and 0.14 eV at most).", "host": {"name": "NbAl₃", "structure": "TiAl₃ type", "space_group": "I4/mmm (139)", "r²SCAN lattice constants, Å": [3.835, 3.835, 8.579], "r²SCAN bulk modulus, GPa": 136, "supercell": "108 sites, at least 11.5 Å from their images", "formation energy, eV per atom": {"r²SCAN": -0.48, "PBEsol": -0.42, "RPBE": -0.42, "optB86b-vdW": -0.42}, "r²SCAN mean Bader charges, e": {"Nb": -0.58, "Al": 0.19}, "r²SCAN chemical potentials, in eV from the pure elements'": {"Nb-rich": {"Nb": 0.0, "Al": -0.64}, "Al-rich": {"Nb": -1.93, "Al": 0.0}}}, "values": {"migration barrier, eV": {"r²SCAN": 1.13, "PBEsol": 0.95, "RPBE": 0.95, "optB86b-vdW": 0.91}, "vacancy's formation energy, eV": {"against pure Al": {"r²SCAN": 2.42, "PBEsol": 2.29, "RPBE": 2.06, "optB86b-vdW": 2.18}, "Nb-rich": {"r²SCAN": 1.78, "PBEsol": 1.73, "RPBE": 1.5, "optB86b-vdW": 1.62}, "Al-rich": {"r²SCAN": 2.42, "PBEsol": 2.29, "RPBE": 2.06, "optB86b-vdW": 2.18}}, "activation energy with equilibrium vacancies, eV": {"Nb-rich": {"r²SCAN": 2.9, "PBEsol": 2.67, "RPBE": 2.45, "optB86b-vdW": 2.54}, "Al-rich": {"r²SCAN": 3.54, "PBEsol": 3.24, "RPBE": 3.01, "optB86b-vdW": 3.1}}, "binding energy of the lowest pair, eV": {"r²SCAN": 0.01, "PBEsol": 0.0, "RPBE": -0.01, "optB86b-vdW": -0.01}, "activation energy at a fixed concentration of vacancies, eV": {"r²SCAN": 1.12, "PBEsol": 0.94, "RPBE": 0.95, "optB86b-vdW": 0.92}, "the path's highest hop that moves the guest": {"in which": "the guest moves 2.41 Å", "its top over the lowest pair, eV": {"r²SCAN": 0.96, "PBEsol": 0.82, "RPBE": 0.77, "optB86b-vdW": 0.76}}, "directions": "That barrier is for travel within the (0 0 1) plane or any equivalent. A vacancy that goes further than 5.2 Å from the guest wasn't tried, and might open more directions at that barrier.", "migration barrier in all three dimensions (an upper bound), eV": {"r²SCAN": 1.31, "PBEsol": 1.18, "RPBE": 1.14, "optB86b-vdW": 1.11}, "agreement": "r²SCAN, PBEsol, RPBE and optB86b-vdW put the migration barrier from 0.91 to 1.13 eV, a spread of 19% of r²SCAN's value."}, "rates": {"about": "Each is log₁₀ of a rate in s⁻¹, as ν exp(−E/kT) with that functional's energy. ν is 4.4 THz, the frequency in a sine-shaped well of the limiting hop's r²SCAN height, length and mass. That leaves out the entropy and the number of equivalent hops, which can add two or more decades, and an error of 0.1 eV is 0.75 decades at 400 °C.", "one pair's passages over the highest saddle": {"100 °C": {"r²SCAN": -2.6, "PBEsol": -0.1, "RPBE": -0.2, "optB86b-vdW": 0.3}, "400 °C": {"r²SCAN": 4.2, "PBEsol": 5.6, "RPBE": 5.5, "optB86b-vdW": 5.8}, "800 °C": {"r²SCAN": 7.3, "PBEsol": 8.2, "RPBE": 8.2, "optB86b-vdW": 8.4}}}, "the lowest form, in r²SCAN": {"form": "The guest is on a site of Al, 0.08 Å from its centre. Empty site: Al (2.8 Å from the guest).", "guest's nearest atoms' distances, Å": {"Al": [2.66, 2.66, 2.72, 2.72, 2.83, 2.91, 2.92], "Nb": [2.84, 2.84, 2.9, 2.95]}, "guest's Bader charge, e": -0.96, "guest's Bader volume, Å³": 20.1, "guest's moment, μB": 0.0, "relaxation volume, Å³": -3.0, "atoms around the guest (x y z from it, Å)": "Al -1.89 1.88 -0.01; Al -1.89 -1.88 -0.01; Al 1.93 -1.91 -0.07; Al 1.93 1.91 -0.07; Al 1.91 0.00 2.09; Nb 0.05 -1.94 2.07; Nb 0.05 1.95 2.07; Nb -1.89 0.00 -2.20; Al 0.02 -1.91 -2.20; Al 0.02 1.92 -2.20; Nb 1.95 0.00 -2.22"}, "the highest saddle, in r²SCAN": {"on a hop in which": "an atom of Al moves 2.43 Å", "that atom's nearest atoms' distances, Å": {"Nb": [2.63, 2.63], "Al": [2.64, 2.65, 2.91, 2.92, 2.92], "Ga": [2.92]}, "guest's nearest atoms' distances, Å": {"Al": [2.69, 2.69, 2.79, 2.8, 2.92, 2.92, 2.93, 2.94], "Nb": [2.83, 2.88, 2.93, 2.94]}, "guest's Bader charge, e": -0.83, "guest's Bader volume, Å³": 19.3, "guest's moment, μB": 0.0, "relaxation volume, Å³": -1.4, "atoms around the guest (x y z from it, Å)": "Al 1.90 1.90 0.00; Al -1.82 -1.98 0.01; Al 1.97 -1.98 0.01; Al -1.84 -0.05 2.11; Nb -1.82 -0.11 -2.16; Nb 0.10 1.81 2.25; Al -0.89 2.78 0.02; Al 0.07 1.84 -2.27; Nb 2.00 -0.08 -2.14; Al 2.00 -0.09 2.14; Al 0.08 -2.01 -2.14; Nb 0.08 -2.00 2.16"}, "path": {"about": "Energies here are r²SCAN's with the quicker settings, over form A, which is the lowest with the final ones. These hops can be repeated without end, and each round advances the guest by 1.92 Å along [0 1 0] on average.", "forms": {"A": {"energy, eV": 0.0, "form": "The guest is on a site of Al, 0.08 Å from its centre. Empty site: Al (2.8 Å from the guest)."}, "B": {"energy, eV": 0.48, "form": "The guest is on a site of Al, 0.15 Å from its centre. Empty site: Al (2.6 Å from the guest)."}, "C": {"energy, eV": 0.55, "form": "The guest is on a site of Al, 0.03 Å from its centre. Empty site: Al (3.8 Å from the guest)."}}, "hops": [{"from": "B", "to": "C", "in which": "an atom of Al moves 2.43 Å", "top, eV": 1.13}, {"from": "C", "to": "B", "in which": "an atom of Al moves 2.43 Å", "top, eV": 1.13}, {"from": "B", "to": "B", "in which": "the guest moves 2.41 Å", "top, eV": 0.97}]}, "run_times": ["r²SCAN relaxation of the perfect supercell, in our DFT code (108 atoms): 38 s on 16 vCPUs (AMD EPYC).", "r²SCAN single points at the full cutoff, on the fine mesh with a search for lower electronic states, and on the coarse mesh, in our DFT code, 10 runs (107 to 108 atoms): 23 to 32 s each on one H100.", "single points in PBEsol, RPBE, optB86b-vdW, in our DFT code, 4 runs (107 to 108 atoms): 9 to 36 s each on one H100.", "relaxations of a reference crystal or molecule in each functional, in our DFT code, 8 runs (1 to 8 atoms): 5 to 217 s each on 8 vCPUs (AMD EPYC, Intel Xeon).", "a search for forms and paths with the learned potential PET-OMat-S 1.0, which only proposes structures (107 atoms): 244 s on 8 vCPUs (AMD EPYC).", "a stretch of the search for the lowest path, which is many r²SCAN relaxations and elastic bands, in our DFT code (107 atoms): 112 s on one H100.", "a search for single sites' forms with the learned potential PET-OMat-S 1.0, which only proposes structures, 2 runs (107 to 108 atoms): 52 to 276 s each on 4 vCPUs (AMD EPYC).", "r²SCAN relaxations of one site, in our DFT code, 2 runs (107 to 108 atoms): 98 to 128 s each on 8 vCPUs (AMD EPYC, AMD EPYC 9755)."]}